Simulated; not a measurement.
{"formula": "MgPd14Cu", "space_group": "Amm2", "property": "electric field gradients and quadrupole couplings", "method": {"name": "r²SCAN", "program": "our DFT code", "known_error": "In our tests on 74 crystals, none a known magnet or with a U, 83 quadrupole couplings lay typically 10% from the measured ones, but small ones can be far off, and in four salts with nearly degenerate d orbitals Fe's Mössbauer splittings were mostly 1.6 to 3 times too large."}, "notes": ["The gradients are for atoms at rest. Vzz is the tensor's principal value of largest size. A coupling is the size of eQVzz/h, for the isotope's tabulated quadrupole moment Q (Stone, IAEA, INDC(NDS)-0833, 2021). A site's number counts its element's sites in the structure's order.", "The gradients are those of the magnetic state, whose order, uneven filling of the orbitals or slight distortion can give a site a gradient or an asymmetry that the structure's symmetry forbids. Where it makes a site's atoms differ, the largest is given. An NQR line leaves out the hyperfine field of that order, which would split it."], "caution": "Some of these results are doubtful; see the notes after them.", "structure": {"cell": {"a": 9.036, "b": 5.523, "c": 9.503}, "sites": [["Mg", "2a", 0, 0, 0], ["Pd", "2b", 0.5, 0, 0.1664], ["Pd", "2b", 0.5, 0, 0.6659], ["Pd", "4c", 0.2455, 0, 0.3342], ["Pd", "4c", 0.2491, 0, 0.8333], ["Pd", "4d", 0, 0.2498, 0.7506], ["Pd", "4e", 0.5, 0.2495, 0.4165], ["Pd", "8f", 0.2444, 0.2487, 0.582], ["Cu", "2a", 0, 0, 0.5]], "relaxed_in": "r²SCAN", "starting_structure": "a calculated one from the Alexandria database"}, "values": {"sites": {"Mg": {"Vzz_1e21_V_per_m2": -0.48, "asymmetry": 0.98, "isotope": "25Mg", "quadrupole_coupling_size_MHz": 2.33, "highest_NQR_line_MHz": 0.619}, "Pd1": {"Vzz_1e21_V_per_m2": -1.23, "asymmetry": 0.34, "isotope": "105Pd", "quadrupole_coupling_size_MHz": 19.7, "highest_NQR_line_MHz": 5.77}, "Pd2": {"Vzz_1e21_V_per_m2": -1.21, "asymmetry": 0.02, "isotope": "105Pd", "quadrupole_coupling_size_MHz": 19.3, "highest_NQR_line_MHz": 5.78}, "Pd3": {"Vzz_1e21_V_per_m2": -1.37, "asymmetry": 0.21, "isotope": "105Pd", "quadrupole_coupling_size_MHz": 21.9, "highest_NQR_line_MHz": 6.51}, "Pd4": {"Vzz_1e21_V_per_m2": -1.04, "asymmetry": 0.34, "isotope": "105Pd", "quadrupole_coupling_size_MHz": 16.6, "highest_NQR_line_MHz": 4.87}, "Pd5": {"Vzz_1e21_V_per_m2": 2.41, "asymmetry": 0.46, "isotope": "105Pd", "quadrupole_coupling_size_MHz": 38.5, "highest_NQR_line_MHz": 11.1}, "Pd6": {"Vzz_1e21_V_per_m2": -1.02, "asymmetry": 0.85, "isotope": "105Pd", "quadrupole_coupling_size_MHz": 16.2, "highest_NQR_line_MHz": 4.4}, "Pd7": {"Vzz_1e21_V_per_m2": -0.89, "asymmetry": 0.81, "isotope": "105Pd", "quadrupole_coupling_size_MHz": 14.2, "highest_NQR_line_MHz": 3.88}, "Cu": {"Vzz_1e21_V_per_m2": 2.63, "asymmetry": 0.17, "Vzz_axis": "along b (towards a neighbouring Mg)", "isotope": "63Cu", "quadrupole_coupling_size_MHz": 14.0, "highest_NQR_line_MHz": 7.02}}}, "ground_state": {"method": "r²SCAN", "program": "our DFT code", "energy_above_hull_meV_per_atom": 27, "magnetic_order": "ferromagnetic", "kind_of_order_is_decided_in_this_method": false}, "notes_on_the_results": {"notes": ["By Löwdin's projections, Cu's d orbitals hold 9.81 electrons, and dxy + dx²−y² − (dxz + dyz)/2 − dz² is −0.01, with z along the axis of Vzz. These counts move charge from anions to cations, so they compare only between sites with like neighbours, and to about 0.03 electron. A positive imbalance makes Vzz more positive, but uneven p orbitals, which aren't counted, often outweigh it.", "The gradient at Pd1, Pd2, Pd3, Pd4, Pd5, Pd6 and Pd7 is what is left of large parts that cancel. In our repeats of gradients over 0.3 × 10²¹ V/m² that passed our other checks, our DFT code's and VASP's sizes differed by over a quarter at 3 of 36 sites of Pd and 12 of 55 of Pt.", "At Mg, Pd1, Pd2, Pd3, Pd4, Pd5, Pd6 and Pd7, a coarser mesh of k-points may change the gradient by up to a quarter, or by 0.04 × 10²¹ V/m² where it is small.", "Where the asymmetry is near 1, Vzz's sign and axis say little.", "The remaining notes are on the crystal's structure and ground state.", "The magnetic order is undecided, since the lowest states are too close to rank with confidence. DFT often gives a metal weak moments that the real one lacks, so this one's may not be real."]}, "run_times": {"this_property": ["Our DFT code, r²SCAN single point with electric field gradients, 2 runs (16 atoms, spin-polarised): 2.5 min (864 k-points) and 2.5 min (360 k-points) on 16 vCPUs.", "Our DFT code, r²SCAN single point (16 atoms, 960 k-points, spin-polarised): 4.2 min on 16 vCPUs (Intel Xeon).", "Together these used 2.5 vCPU-hours."]}}